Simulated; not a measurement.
{"formula": "AlTa(PO4)2(SO4)", "space_group": "Cc", "property": "band gap", "method": {"name": "HSE06, without phonons or spin–orbit coupling, but for the values that name the coupling", "program": "dft"}, "notes": ["The change that spin–orbit coupling makes to the gap is from HSE06 made self-consistent with it.", "Coordinates of k are in the reciprocal axes of the conventional cell."], "structure": {"cell": {"a": 14.701, "b": 8.468, "c": 8.758, "beta": 124.3}, "sites": [["Al", "4a", -0.003, 0.2479, -0.0013], ["Ta", "4a", 0.217, 0.2587, 0.6467], ["P", "4a", 0.0934, 0.4697, 0.8118], ["P", "4a", 0.4675, 0.4091, 0.8063], ["S", "4a", 0.254, 0.1159, 0.3194], ["O", "4a", 0.0311, 0.3689, 0.8616], ["O", "4a", 0.024, 0.424, 0.1493], ["O", "4a", 0.0717, 0.1712, 0.4741], ["O", "4a", 0.1518, 0.1801, 0.1647], ["O", "4a", 0.1682, 0.3623, 0.7792], ["O", "4a", 0.1822, 0.4319, 0.483], ["O", "4a", 0.2638, 0.1329, 0.4963], ["O", "4a", 0.258, 0.0588, 0.798], ["O", "4a", 0.346, 0.1889, 0.3283], ["O", "4a", 0.3685, 0.3284, 0.7974], ["O", "4a", 0.4696, 0.4182, 0.3427], ["O", "4a", 0.4596, 0.3739, 0.631]], "relaxed_in": "r²SCAN", "starting_structure": "a calculated one from the Materials Project"}, "values": {"band_gap_eV": 5.16, "gap_type": "direct", "valence_top_at": "zone-boundary point k = (1, 0, 0)", "conduction_bottom_at": "zone-boundary point k = (1, 0, 0)", "least_direct_gap_eV": 5.16, "band_gap_with_spin_orbit_eV": 5.11, "least_direct_gap_with_spin_orbit_eV": 5.11}, "ground_state": {"method": "r²SCAN", "program": "dft", "energy_above_hull_meV_per_atom": 25, "band_gap_eV": 3.99, "band_gap_with_spin_orbit_eV": 3.93, "magnetic_order": "none"}, "notes_on_the_results": {"notes": ["The valence bands are as high at Γ, to within 0.01 eV."], "on_the_method": {"known_error": "In our tests on 35 oxides of early transition metals to which it gave over 4 eV, HSE06's gap was always wider than the measured one, mostly an edge of absorption, by 1.0 eV on average."}}, "run_times": {"this_property": ["HSE06 single point with band energies (34 atoms, 16 k-points, bands at 3 k-points): 55 s on 16 vCPUs (AMD EPYC).", "HSE06 single point (34 atoms, 2×2×2 k-mesh): 15 s on 16 vCPUs (AMD EPYC).", "HSE06+SOC single point (34 atoms, 2×2×2 k-mesh): 1.7 min on 16 vCPUs (AMD EPYC).", "Together these used 46 vCPU-minutes."]}}